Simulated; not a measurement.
{"formula": "Ac3NiAl2O9", "space_group": "P-3m1", "property": "a calculation that gave no result", "of": {"calculation": "magnetocrystalline anisotropy", "settings": {"functional": "r2SCAN", "self-consistent": false}}, "method": {"name": "magnetocrystalline anisotropy, for the crystal as relaxed in r²SCAN+U (U = 2.4 eV on Ni)", "program": "dft"}, "notes": ["The remaining notes are on the crystal's structure and ground state.", "r²SCAN+U can choose the wrong magnetic order, or give one to a crystal that really has none."], "caution": "The crystal's structure or ground state is in some doubt; see the notes after the results.", "structure": {"cell": {"a": 5.482, "c": 6.744}, "sites": [["Ni", "1a", 0, 0, 0], ["Al", "2d", "1/3", "2/3", 0.3417], ["Ac", "1b", 0, 0, 0.5], ["Ac", "2d", "1/3", "2/3", 0.8398], ["O", "3f", 0.5, 0, 0.5], ["O", "6i", 0.1706, 0.8294, 0.1707]], "relaxed_in": "r²SCAN+U (U = 2.4 eV on Ni)", "starting_structure": "a calculated one from the Alexandria database"}, "ground_state": {"method": "r²SCAN+U", "program": "dft", "energy_above_hull_meV_per_atom": 30, "magnetic_order": "ferromagnetic", "kind_of_order_is_decided_in_this_method": false}, "notes_on_the_results": {"notes": ["The anisotropy is not settled, since the spins' response to spin–orbit coupling could not be solved.", "The remaining notes are on the crystal's structure and ground state.", "The magnetic order is undecided, since the lowest states are too close to rank with confidence.", "The ground state's Fermi level lies about 0.3 eV below a gap of about 2.5 eV, with 1 hole between them for every 15 atoms.", "The crystal comes out as a metal with its U, which suits insulators: a U favours moments, and an order of charges or orbitals that would open a gap can be missed."]}, "run_times": {"this_calculation": ["r²SCAN single point with force-theorem magnetic anisotropy, stopped by an error (15 atoms, 288 k-points, spin-polarised): 23 s on 16 vCPUs (AMD EPYC)."]}}